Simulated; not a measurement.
{"step": "CO2* → CO* + O*", "face": "Al₃Ti(110)", "about": "Part of a network of reactions for the thermal atomic layer deposition of Al3Ti on itself. The slab was cut from the crystal at rev-vdW-DF2's lattice (a = 3.833, c = 8.610 Å), and is 8.1 Å thick, with its lowest 57% of atoms held and Al outermost. In rev-vdW-DF2 it had the lowest surface energy of 23 endings of 9 low-index faces that aren't polar, each in its smallest cell, at chemical potentials midway between those of the film's equilibria with its two neighbouring solids. In rev-vdW-DF2's tests of this slab with Cl, CO and an adatom, a finer k-mesh than the energies' moved an energy of adsorption by up to 0.03 eV (1.9%), a wider cell (where the site was the same) by 0.007 eV (0.5%), and more held layers by 0.07 eV (4.5%), where the percentages are of those energies' mean size.", "method": "Plane-wave PAW DFT in our DFT code. rev-vdW-DF2 made the structures and vibrations, from starts that learned potentials proposed, and r²SCAN+rVV10, optB88-vdW and RPBE are single points on those structures. optB88-vdW is close kin to rev-vdW-DF2, so their agreement shows little, and RPBE has no dispersion, so it binds large fragments too weakly. A star marks what is adsorbed. Each fragment is alone in its cell on a clean face, where a film that grows is crowded and rough. Energies are electronic, with no zero-point energy unless they say so. The slab is Al66Ti18, with its lowest 48 atoms held, in a cell of 1.40 nm² by 25 Å, with a dipole correction. Its k-mesh is 2×2 shifted for structures and 3×3 shifted for energies, which are extrapolated from a Gaussian smearing of 0.2 eV. Each energy had a search for lower electronic states. rev-vdW-DF2's also tested for a magnet, and the other methods have spin only where it found one. Wavenumbers are with the slab held still, so by the reduced mass the stretch of a bond to one of its atoms is too low, by up to about half where that atom is much the lighter. Reactants and products are each at their lowest found, and apart, from runs that aren't among those timed here. Free molecules and solids were relaxed in rev-vdW-DF2 too, in cells and meshes of their own, and each method has one cutoff for them and the slab. Atoms count as bonded within 1.22 times the sum of their covalent radii plus 0.1 Å, and hollows of different stacking aren't told apart.", "search": "The learned potential PET-MAD began 18 scans and 40 guesses with the bonds half made, and refined the lowest, which it also tried at 24 other places. Another learned potential climbed from 32 copies of the lowest tops. DFT tried 2 of the lowest paths, and a lower one may exist. Moves between sites and conformers are taken to be faster than the step. One calculator jumped between all these structures, which is the likely cause of any warning on its trajectory's energy.", "known_errors": ["Against 15 barriers of small molecules on Ru, Rh, Ir and NiAl, derived from measurements (three are those of functionals that match molecular beams, one of them RPBE), the mean absolute error was 0.41 eV (46% of the mean size) in rev-vdW-DF2, 0.50 (55%) in r²SCAN+rVV10, 0.35 (39%) in optB88-vdW and 0.16 (18%) in RPBE. On average rev-vdW-DF2 put the 7 from the gas 0.56 eV (77%) too low, the 5 splittings on the surface 0.29 eV (31%) too low and the 3 recombinations 0.28 eV (22%) too high. In rev-vdW-DF2, 29 differences between them of over 0.2 eV (0.87 on average) were 58% off, and 86% had the right sign. So rev-vdW-DF2 missed our pass mark (0.2 eV and 25%, with differences under 50% off and 85% right in sign). RPBE met it. Trends between faces are barely tested. No measured case had a halogen, a precursor or a large ligand, or was on Mo or a silicide.", "A random 162 steps were searched again on PET-MAD alone, about three times as hard and from another seed. In rev-vdW-DF2 its top was over 0.1 eV lower (about 14% of a typical barrier) in 24, and that much higher in 11. Only 10 of the lower ones were converged saddles that lead to the products, and those were at most 0.5 eV lower.", "As a test of the program alone, VASP made r²SCAN+rVV10 single points on the same structures for 1099 steps of smaller fragments without spin. Its barriers differed from our DFT code's by a mean 0.004 eV (0.6% of their mean size), and by at most 0.03."], "outcome": "The top is a saddle that was converged on DFT's forces, with a negative curvature along its mode. DFT relaxations from its two sides gave the structures before and after it. Those could stop at 0.05 eV/Å, so either may be a shelf and no true minimum.", "top_above_the_reactants_eV": {"rev-vdW-DF2": 0.08, "r²SCAN+rVV10": 0.12, "optB88-vdW": 0.06, "RPBE": 0.11, "range": "0.06 eV, of values near zero (0.06 eV without RPBE)"}, "top_above_the_free_molecule_eV": {"rev-vdW-DF2": -0.74, "r²SCAN+rVV10": -0.74, "optB88-vdW": -0.83, "RPBE": 0.11, "range": "0.94 eV, 155% of their mean size (0.09 eV without RPBE)", "signs": "differ, but only by RPBE's"}, "reaction_energy_eV": {"rev-vdW-DF2": -1.52, "r²SCAN+rVV10": -1.58, "optB88-vdW": -1.61, "RPBE": -1.48, "range": "0.13 eV, 8% of their mean size (0.09 eV without RPBE)", "signs": "agree"}, "rates": {"about": "By transition-state theory, at kT/h over the highest in free energy of the top and the two sides, with no tunnelling, diffusion or count of equivalent paths. Where two fragments meet, a constant is per site, and is to be multiplied by both coverages. The adsorbate's atoms vibrate harmonically on a rigid slab, with imaginary modes and those under 50 cm⁻¹ raised to that, which understates the entropy of what is loosely bound.", "°C": [200, 300, 400], "forward": {"rev-vdW-DF2_zero_point_change_to_the_top_eV": -0.05, "rev-vdW-DF2_prefactor_over_the_top_at_300_°C_per_s": "1.0e+13", "log10_rate_constant_per_s": {"rev-vdW-DF2": [12.6, 12.8, 12.8], "r²SCAN+rVV10": [12.3, 12.5, 12.6], "optB88-vdW": [12.8, 12.9, 13.0], "RPBE": [12.3, 12.5, 12.6], "range": [0.5, 0.4, 0.4], "range_without_RPBE": [0.5, 0.4, 0.4]}}, "backward": {"rev-vdW-DF2_zero_point_change_to_the_top_eV": -0.03, "rev-vdW-DF2_prefactor_over_the_top_at_300_°C_per_s": "2.3e+12", "log10_rate_constant_per_s": {"rev-vdW-DF2": [-4.5, -1.5, 0.6], "r²SCAN+rVV10": [-5.4, -2.3, -0.1], "optB88-vdW": [-5.2, -2.1, 0.1], "RPBE": [-4.3, -1.3, 0.7], "range": [1.1, 1.0, 0.8], "range_without_RPBE": [0.9, 0.8, 0.7]}}, "from_the_gas": {"about": "Of an ideal gas that is trapped at every collision, and then either leaves or takes this step, on 15 sites a nm².", "collisions_per_site_and_s_at_10_Pa": [12000.0, 11000.0, 10000.0], "log10_chance_per_collision": {"rev-vdW-DF2": [0.0, 0.0, 0.0], "r²SCAN+rVV10": [0.0, 0.0, 0.0], "optB88-vdW": [0.0, 0.0, 0.0], "RPBE": [-4.0, -3.8, -3.7], "range": [4.0, 3.8, 3.7], "range_without_RPBE": [0.0, 0.0, 0.0]}}}, "in_rev-vdW-DF2": {"apart": {"CO2*": "O to 1 Al (×2); C to 2 Al and 1 Ti", "CO*": "C to 1 Ti", "O*": "O to 2 Al and 1 Ti"}, "along_the_path": {"before": {"eV_against_the_top_on_the_structures_mesh": -0.07, "parting_O1–C2_Å": 1.46, "bonded": "O to 2 Al; C to 2 Al and 1 Ti; O to 1 Al"}, "top": {"eV_against_the_top_on_the_structures_mesh": 0.0, "parting_O1–C2_Å": 1.66, "bonded": "O to 2 Al; C to 2 Al and 1 Ti; O to 1 Al"}, "after": {"eV_against_the_top_on_the_structures_mesh": -1.34, "parting_O1–C2_Å": 2.93, "bonded": "O to 3 Al; C to 1 Al and 1 Ti"}}, "at_the_top": {"bonds_to_the_slab_Å": {"O1–Al(s)": [1.85, 1.88], "C2–Ti(s)": [2.11], "C2–Al(s)": [2.5, 2.51], "O3–Al(s)": [2.27]}, "own_bonds_Å": {"O1–C2": 1.66, "C2–O3": 1.23}, "bader_charge_e": -2.08, "bader_charges_e": {"O1": -1.4, "C2": 0.57, "O3": -1.25}, "work_function_eV": {"clean": 4.3, "with_it": 4.5}, "d_band_centre_of_the_bonded_atoms_when_clean_eV": 1.23, "largest_move_of_a_slab_atom_Å": 0.2, "wavenumbers_cm-1": "241i 99 139 268 352 411 484 646 1463", "structure_Å": "O1 0.00 0.00 1.15; C2 -0.31 1.57 0.73; O3 -0.76 2.23 1.67; Al(s) -1.38 -0.59 0.07; Al(s) 1.48 -0.47 0.09; Ti(s) 0.09 1.74 -1.33; Al(s) -1.25 3.82 0.12"}}, "notes": ["No barrier was sought between the gas and its adsorbed state."], "run_times": ["a search for a fragment's poses with the learned potential PET-MAD (87 atoms): 416 s on 16 vCPUs (AMD EPYC).", "a search for a step's saddles with the learned potential PET-MAD (87 atoms): 1,338 s on 16 vCPUs (AMD EPYC).", "rev-vdW-DF2 search for a saddle and its ends in our DFT code, with the learned potential PET-MAD choosing the steps, 2 runs (87 atoms): 393 to 438 s each on 16 vCPUs (AMD EPYC, Intel Xeon).", "rev-vdW-DF2 relaxation of a slab in our DFT code (84 atoms): 22 s on 16 vCPUs (AMD EPYC).", "rev-vdW-DF2 single point on a slab in our DFT code, with a search for lower electronic states, 3 runs (84 to 87 atoms): 16 to 266 s each on 16 vCPUs (AMD EPYC, Intel Xeon).", "r²SCAN+rVV10 single point on a slab in our DFT code, with a search for lower electronic states, 2 runs (84 to 87 atoms): 87 to 156 s each on 16 vCPUs (AMD EPYC).", "optB88-vdW single point on a slab in our DFT code, with a search for lower electronic states, 2 runs (84 to 87 atoms): 23 to 41 s each on 16 vCPUs (AMD EPYC).", "RPBE single point on a slab in our DFT code, with a search for lower electronic states, 2 runs (84 to 87 atoms): 21 to 39 s each on 16 vCPUs (AMD EPYC).", "searches for saddles and their ends with a learned potential, and not DFT (87 atoms): 39 s on one shared H100.", "rev-vdW-DF2 force constants of an adsorbate by finite differences in our DFT code (87 atoms): 346 s on 16 vCPUs (Intel Xeon)."]}